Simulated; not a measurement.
{"formula": "In", "space_group": "I4/mmm", "property": "dilute substitutional solute", "of": {"solute": "Mn"}, "method": {"name": "r²SCAN supercell, relaxed in a fixed cell and corrected for its strain", "program": "dft", "known_error": "In pure non-magnetic metals, plain r²SCAN missed 22 measured heats of solution by 0.13 eV on average and up to 0.5, 32 changes of volume by 0.6 Å³ and up to 3.8, with transition metals' the worst, and 18 bindings with a vacancy by 0.07 eV and up to 0.2, and all three heats at saturation were 0.3 to 0.7 eV too high."}, "notes": ["One atom of Mn took the place of one of In in a supercell of 48 atoms that repeats every 9.3 Å, and the atoms were relaxed in the fixed cell.", "No site between the atoms was calculated. Each relaxation kept its starting symmetry, so a lower form with less would have been missed. Zero-point motion and the entropy of vibrations are left out."], "caution": "Some of these results are doubtful; see the notes after them.", "values": {"replaces": "In", "heat_of_solution_from_its_element_eV": 0.42, "heat_of_solution_at_saturation_eV": 0.62, "change_of_volume_Å3_per_solute_atom": -14.0, "solute_moment_μB": 4.4}, "structure": {"cell": {"a": 3.286, "c": 4.872}, "sites": [["In", "2a", 0, 0, 0]], "relaxed_in": "r²SCAN", "starting_structure": "a measured one from the Crystallography Open Database"}, "ground_state": {"method": "r²SCAN", "program": "dft", "energy_above_hull_meV_per_atom": 0, "magnetic_order": "none"}, "notes_on_the_results": {"notes": ["Its heat of solution is 0.42 eV, counted from antiferromagnetic δ-Mn (space group Im-3m, lower in r²SCAN than its usual form). At saturation the heat is 0.62 eV, with a chemical potential, counted from the element at 0 K, of −0.19 eV for Mn, in equilibrium with solid MnIn₄ (structure by analogy). That heat depends on how stable solid MnIn₄ really is, for which only a predicted structure was used. The higher that is, the less dissolves.", "Relaxing moves the nearest atoms: 12 In by 0.11 Å inwards on average. By the cell's stress and the host's bulk modulus, each atom of Mn would shrink the crystal by 14.0 Å³, or 53% of a mean atom's volume. For the fixed cell's strain, 0.01 eV has been taken off its energy there. The Mn has a moment of 4.43 μB. A real solute's may fluctuate or be screened, which this calculation can't show, and its size and heat depend on it. The cell has a net moment of 4.18 μB, along the solute's."]}, "run_times": {"this_property": ["Choice of a supercell: 3 s on 16 vCPUs (Intel Xeon).", "r²SCAN single point, 3 runs (1 atom, 6,144 k-points): 31 to 36 s each on 4 vCPUs (AMD EPYC), summing to 1.7 min.", "r²SCAN single point, 2 runs (48 atoms, spin-polarised): 35 s (18 k-points) and 98 s (128 k-points) on 16 vCPUs (AMD EPYC).", "r²SCAN relaxation in a fixed cell, 3 runs (48 atoms, 18 k-points): from 30 s (5 steps) to 55 s (spin-polarised, 5 steps) on 16 vCPUs (AMD EPYC), summing to 2.3 min.", "Together these used 80 vCPU-minutes.", "Its runs, timed or not, include those on the perfect crystal, but not any shared ones behind its elements' energies and its competing phases."]}}